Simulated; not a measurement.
{"kind": "a ferroelectric domain wall's energy and its barrier to moving", "material": "AlN", "phase": "wurtzite (P6₃mc), whose non-polar parent has flat hexagonal layers. That phase is assumed, and needn't be the stable one, nor switch in practice", "condition": "on its own relaxed lattice", "wall": "180° wall on (10-10), the zigzag inversion boundary IDB*", "method": "Plane-wave PAW DFT at 0 K, with no applied field and no zero-point energy, in our DFT code, whose builds are named with the runs below. The main method is r²SCAN+rVV10, on whose forces the structures were relaxed. The periodic cell has 36 sites and two walls, and is 24 Å long. Its first two vectors are the single domain's, and its third was free. The two domains were joined at a plane and relaxed, from 3 starts. The learned potential PET-MAD then relaxed 15 shaken or shifted copies of one wall, and found no other low form that passed our tests. The step is a climbing elastic band of 7 images, on which one wall moves by 2.69 Å to its next like place, everywhere at once. PET-MAD relaxed 4 starting paths, and DFT 1 of them, with steps that the potential proposed. All that was done again in r²SCAN and PBEsol, each from its own relaxed crystal. The values in LDA and HSE06 are single points on the main method's structures, stretched to each one's own lattice, which tend to agree better than separate relaxations would. Our DFT code's energies are on a 4×6×1 k-mesh through Γ, where the relaxations had it shifted, at a cutoff of 540 eV (510 in HSE06). Its search for lower electronic states was on for each of those points, which were closed shells, without spin. A real wall moves far more easily, by small nuclei and with the help of heat.", "numerical_checks": "In a few early wurtzites and PbTiO₃, VASP's wall energies and barriers on the same structures lay within 3% of these. In 19 walls a search three times as wide changed no energy by over 0.1%, and lowered no barrier by over 3.4 mJ/m² (7%). In short cells of 17 wurtzites and PbTiO₃ the RPA's wall energies lay 3 to 14% over r²SCAN's, and its barriers within 9%. In AgI, CuI and CuBr its energies were 25 to 290% higher, and its barriers up to 41%. In nine fluorites its energies lay within 3%, but for the Pbca wall's, which were about 10 mJ/m² (35 to 71%) lower, and its barriers were up to 54% higher. In longer cells GaN's values moved by under 1%, and the energy and barrier of PbTiO₃'s 90° wall by 1.5 and 11%.", "series": ["Domain walls in AlN, on its own relaxed lattice, changing the wall", "The 180° wall on (10-10), the zigzag inversion boundary IDB*, in bulk AlN that is strained across its polar axis, changing the biaxial strain", "The 180° wall on (10-10), the zigzag inversion boundary IDB*, in crystals of the wurtzite family on their own lattices, changing the crystal"], "lab_check": "No measured barrier or binding energy was found, nor any directly measured wall energy, so those are unchecked. The main method met five of six marks on walls' structure and gap, which were set beforehand. At GaN's (10-10) wall one domain's Ga layers lie 7.5 pm along c from the other's N layers, against a measured 8 ± 1 (7% less), and the wall expands by 4.7 pm, against 0 ± 4, which is the miss (1.7% of the planes' spacing; Labat et al., doi:10.1021/acsnano.5b03857). That plane is lower than (11-20), as is seen. The gap there is unchanged within 0.4%, where luminescence suggests a fall of 0.55% (arXiv:1607.04036). That met its mark only barely, so small changes of a gap shouldn't be trusted. In GaN with 31% Sc, the steps between facing columns are 2% larger for the metals, and 15% smaller for N, than those imaged in a film that its authors modelled at that share (arXiv:2312.08645).", "wall_energy_mJ_per_m2": {"r²SCAN+rVV10": 256.8, "r²SCAN": 244.6, "PBEsol": 252.2, "LDA": 265.9, "HSE06": 248.2}, "barrier_to_one_step_mJ_per_m2": {"r²SCAN+rVV10": 535.9, "r²SCAN": 535.1, "PBEsol": 491.5, "LDA": 517.9, "HSE06": 529.5}, "agreement": "The methods agree on the sign of the wall's energy, and span 8% of the largest value. The methods agree on the sign of the barrier, and span 8% of the largest value.", "frame": "The wall lies in the xy plane, with the domain A above it and B below, and a step moves it upwards, so that B grows. From the non-polar parent, A's cations are shifted against its anions towards +x, and B's towards −x, and at a 90° wall both towards +z as well. A row is a line of atoms along x.", "in_r²SCAN+rVV10": {"single_domain": {"lattice_Å": {"a": 3.104, "c": 4.973}, "change_of_polarisation_as_the_wall_passes_by_Berry_phases_µC_per_cm2": 269.7}, "expansion_across_the_wall_pm": 3, "offset_of_A's_cation_lattice_from_B's_along_x_and_y_pm": [69, 0], "rows_across_the_wall": {"columns": "element, height above the wall (Å), shift along x (Å) from the middle of its three anions in the basal plane and the two along c", "rows": ["Al -4.5 -0.587", "Al -3.6 -0.593", "Al -1.8 -0.590", "Al -0.9 -0.479", "Al 0.9 0.479", "Al 1.8 0.590", "Al 3.6 0.593", "Al 4.5 0.587", "Al 6.3 0.589"]}, "bonds_and_charges": {"about": "An ion's neighbours are the counter-ions within 1.27 times the mean of its three shortest bonds.", "in_a_domain": {"Al": {"ions_by_number_of_neighbours": {"4": 2}, "shortest_mean_longest_bond_Å": [1.886, 1.889, 1.898], "least_and_most_Bader_charge": [2.5, 2.5]}, "N": {"least_and_most_Bader_charge": [-2.5, -2.5]}}, "within_2.9_Å_of_the_wall": {"Al": {"ions_by_number_of_neighbours": {"4": 4}, "shortest_mean_longest_bond_Å": [1.869, 1.883, 1.92], "least_and_most_Bader_charge": [2.5, 2.51]}, "N": {"least_and_most_Bader_charge": [-2.51, -2.5]}}, "the_same_at_the_top_of_the_step": {"Al": {"ions_by_number_of_neighbours": {"3": 1, "4": 4}, "shortest_mean_longest_bond_Å": [1.836, 1.875, 1.956], "least_and_most_Bader_charge": [2.49, 2.51]}, "N": {"least_and_most_Bader_charge": [-2.52, -2.48]}}}, "step": {"wall's_area_in_the_cell_Å2": 15.4, "images'_energies_meV": [0, 87, 353, 516, 448, 449, 516, 276, 0], "share_of_the_step's_dipole_by_formal_charges": [0.0, 0.07, 0.18, 0.32, 0.44, 0.56, 0.68, 0.86, 1.0], "furthest_move": "Al, by 0.67 Å", "order": "The cell's 2 moving rows go one after another.", "field_that_would_tilt_every_image_below_the_start_to_first_order_MV_per_cm": 29.0}}, "in_r²SCAN": {"lattice_Å": {"a": 3.107, "c": 4.979}, "change_of_polarisation_as_the_wall_passes_by_Berry_phases_µC_per_cm2": 269.3}, "in_PBEsol": {"lattice_Å": {"a": 3.113, "c": 4.983}, "change_of_polarisation_as_the_wall_passes_by_Berry_phases_µC_per_cm2": 267.3}, "beyond_DFT": {"about": "Single points in a shorter cell, of 20 atoms, on the main method's structures and lattice. The RPA is on r²SCAN's orbitals, at 570 eV with a screening cutoff of 400 eV, and its convergence wasn't tested. Our DFT code warned of nothing.", "wall_energy_and_barrier_mJ_per_m2": {"RPA": [257, 555], "r²SCAN": [246, 540]}}, "band_edges": {"about": "On the k-mesh, with the potentials lined up in the middles of the domains.", "r²SCAN+rVV10": {"gap_of_a_single_domain_eV": 4.894, "gap_of_the_cell_with_walls_eV": 4.772, "shifts_of_its_valence_and_conduction_edges_eV": [0.09, -0.03]}, "HSE06": {"gap_of_a_single_domain_eV": 5.629, "gap_of_the_cell_with_walls_eV": 5.51, "shifts_of_its_valence_and_conduction_edges_eV": [0.09, -0.03]}}, "structure_in_r²SCAN+rVV10": {"about": "The atoms within 5.5 Å of the plane where the domains were joined, in Å.", "cell": [[4.973, 0.0, 0.0], [0.0, 3.104, 0.0], [-0.001, 1.553, 24.253]], "atoms": ["Al -0.352 1.552 -4.488", "N 2.722 1.552 -4.490", "Al 2.131 0.000 -3.600", "N 0.236 0.000 -3.594", "Al -0.355 0.000 -1.795", "N 2.729 0.000 -1.806", "Al 2.146 1.552 -0.937", "N 0.226 1.552 -0.932", "Al 0.324 1.552 0.947", "N 2.245 1.552 0.942", "Al 2.826 3.104 1.806", "N -0.258 3.104 1.816", "Al 0.340 3.104 3.610", "N 2.235 3.104 3.605", "Al 2.823 1.552 4.499", "N -0.251 1.552 4.501"]}, "run_times": ["r²SCAN+rVV10 relaxation of the unit cell in our DFT code, with starts or steps proposed by the learned potential PET-MAD, and its Berry phases (4 atoms): 26 s on 8 vCPUs (AMD EPYC).", "r²SCAN+rVV10 relaxations and elastic bands of a clean wall in our DFT code, with starts or steps proposed by the learned potential PET-MAD, 2 runs (20 to 36 atoms): 171 to 259 s each on 8 vCPUs (AMD EPYC).", "r²SCAN+rVV10 single points in our DFT code, with a search for lower electronic states (36 atoms): 39 s on 8 vCPUs (AMD EPYC).", "LDA relaxation of the unit cell in our DFT code, with starts or steps proposed by the learned potential PET-MAD, and its Berry phases (4 atoms): 17 s on 8 vCPUs (AMD EPYC).", "LDA single points in our DFT code, with a search for lower electronic states (36 atoms): 14 s on 8 vCPUs (AMD EPYC).", "HSE06 relaxation of the unit cell in our DFT code, with starts or steps proposed by the learned potential PET-MAD (4 atoms): 19 s on 8 vCPUs (AMD EPYC).", "HSE06 single points in our DFT code, with a search for lower electronic states (36 atoms): 15 s on one H200.", "r²SCAN relaxation of the unit cell in our DFT code, with starts or steps proposed by the learned potential PET-MAD, and its Berry phases (4 atoms): 22 s on 8 vCPUs (AMD EPYC).", "r²SCAN relaxations and elastic bands of a clean wall in our DFT code, with starts or steps proposed by the learned potential PET-MAD (36 atoms): 212 s on 8 vCPUs (AMD EPYC).", "r²SCAN single points in our DFT code, with a search for lower electronic states (36 atoms): 19 s on 8 vCPUs (AMD EPYC).", "PBEsol relaxation of the unit cell in our DFT code, with starts or steps proposed by the learned potential PET-MAD, and its Berry phases (4 atoms): 20 s on 8 vCPUs (AMD EPYC).", "PBEsol relaxations and elastic bands of a clean wall in our DFT code, with starts or steps proposed by the learned potential PET-MAD (36 atoms): 176 s on 8 vCPUs (AMD EPYC).", "PBEsol single points in our DFT code, with a search for lower electronic states (36 atoms): 16 s on 8 vCPUs (AMD EPYC).", "single point with r²SCAN, then the RPA, in our DFT code, 2 runs (20 atoms): 19 to 32 s each on one H200.", "single point with r²SCAN, then the RPA, in our DFT code (20 atoms): 21 s on one H100."]}